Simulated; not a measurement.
{"formula": "C5H8N2O4S", "space_group": "P2_1/c", "property": "orbital make-up of the electronic states", "method": {"name": "r²SCAN+rVV10, with Löwdin's projections of the states", "program": "our DFT code", "known_error": "In our tests on 61 crystals, our DFT code and VASP agreed within 0.05 eV on a centre and 1 point on a share nine times in ten, but another choice of orbitals often changes a share by 10 to 60% of itself, and typically moves a centre by 0.1 eV, or by 0.3 for an early metal's d and 0.7 for a metal's p."}, "notes": ["Our DFT code projects the states on free atoms' orbitals, made orthogonal by Löwdin's method, and our own script averages over energy, so counts and shares are approximate.", "A shell's centre is the mean energy of the middle 80% of its filled states, over all its element's atoms, and its marks are the means around their 10% and 90% points. Its count includes its share of the bonds, so a formally empty shell has one too.", "Energies are from the valence-band top, and states are counted down to −12 eV. A shell may have gaps between its marks, so its centre is a mean and needn't be a level. Weight in a distant band can pull a mark far out, and the centre too.", "The shares of the highest filled and the lowest empty state are means over any states that are degenerate with them. Those within 0.3 eV can differ, since a flatter band nearby can outweigh that state.", "The rest of the states lies in shells that aren't named, such as most elements' outer s, or in no orbital, as between the atoms.", "The remaining notes are on the crystal's structure and ground state.", "In a crystal of molecules, the gap in r²SCAN+rVV10 was typically 35 to 45% narrower than by G₀W₀ in our tests."], "caution": "Some of these results are doubtful; see the notes after them.", "values": {"filled_shells": {"C 2p": {"electrons_per_atom": 2.8, "centre_eV": -5.27, "lower_mark_eV": -10.1, "upper_mark_eV": -1.2}, "H 1s": {"electrons_per_atom": 0.6, "centre_eV": -7.01, "lower_mark_eV": -10.9, "upper_mark_eV": -3.9}, "O 2p": {"electrons_per_atom": 4.9, "centre_eV": -3.62, "lower_mark_eV": -8.0, "upper_mark_eV": -1.2}, "N 2p": {"electrons_per_atom": 3.9, "centre_eV": -5.91, "lower_mark_eV": -10.5, "upper_mark_eV": -0.5}, "S 3p": {"electrons_per_atom": 1.3, "centre_eV": -6.85, "lower_mark_eV": -9.6, "upper_mark_eV": -4.2}}, "shares_within_0.3_eV_of_the_valence_band_top_percent": {"N 2p": 57, "C 2p": 40, "O 2p": 2, "the rest": 1}, "shares_within_0.3_eV_of_the_conduction_band_bottom_percent": {"C 2p": 73, "N 2p": 21, "the rest": 5}, "shares_of_the_highest_filled_state_percent": {"N 2p": 53, "C 2p": 42, "O 2p": 4, "the rest": 1}, "shares_of_the_lowest_empty_state_percent": {"C 2p": 75, "N 2p": 18, "the rest": 7}}, "structure": {"cell": {"a": 10.932, "b": 6.19, "c": 13.714, "beta": 127.42}, "sites": [["C", "4e", 0.0227, 0.24, 0.2683], ["C", "4e", 0.0415, 0.7454, 0.1675], ["C", "4e", 0.0624, 0.25, 0.4625], ["C", "4e", 0.1787, 0.2397, 0.3325], ["C", "4e", 0.2171, 0.2505, 0.5207], ["H", "4e", 0.0183, 0.2459, 0.015], ["H", "4e", 0.0526, 0.7363, 0.3312], ["H", "4e", 0.2351, 0.2346, 0.2895], ["H", "4e", 0.2349, 0.748, 0.6778], ["H", "4e", 0.2688, 0.7463, 0.3197], ["H", "4e", 0.3009, 0.244, 0.1195], ["H", "4e", 0.3899, 0.2454, 0.5002], ["H", "4e", 0.4941, 0.0084, 0.7711], ["O", "4e", 0.2769, 0.7441, 0.5624], ["O", "4e", 0.4304, 0.7396, 0.988], ["O", "4e", 0.4795, 0.0603, 0.3221], ["O", "4e", 0.4792, 0.047, 0.8354], ["N", "4e", 0.1927, 0.7469, 0.2265], ["N", "4e", 0.2736, 0.2454, 0.4565], ["S", "4e", 0.4298, 0.7411, 0.0935]], "relaxed_in": "r²SCAN+rVV10", "starting_structure": "a measured one from the Crystallography Open Database"}, "ground_state": {"method": "r²SCAN+rVV10", "program": "our DFT code", "energy_above_hull_meV_per_atom": 152, "magnetic_order": "none"}, "notes_on_the_results": {"notes": ["What a shell has below the lowest energy that is counted, as in the 2s bands of N, O and F, is left out, so its count can be short. That limit may run through a band here, so the marks and centres of C 2p, H 1s and N 2p may depend on it.", "The remaining notes are on the crystal's structure and ground state.", "Its volume ends 5% smaller than in the measured structure from which it began. The calculation leaves out thermal and zero-point expansion."]}, "run_times": {"this_property": ["Our DFT code, r²SCAN+rVV10 single point with density of states (80 atoms, 36 k-points, 270-point k-mesh for the density of states): 85 s on 16 vCPUs (AMD EPYC)."]}}